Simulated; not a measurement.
{"formula": "KZnNpO5", "space_group": "C2/c", "property": "band gap", "method": {"name": "HSE06, without phonons or spin–orbit coupling, but for the values that name the coupling", "program": "dft", "known_error": "In our three tests on gaps that end in an empty f level, HSE06 without spin–orbit coupling lay 0 to 1.1 eV above the measured optical gap."}, "notes": ["The change that spin–orbit coupling makes to the gap is from HSE06 made self-consistent with it.", "Coordinates of k are in the reciprocal axes of the conventional cell."], "structure": {"cell": {"a": 7.331, "b": 9.587, "c": 8.046, "beta": 116.42}, "sites": [["K", "4e", 0, 0.3315, 0.25], ["Zn", "4e", 0, 0.6929, 0.25], ["Np", "4a", 0, 0, 0], ["O", "4e", 0, 0.0614, 0.25], ["O", "8f", 0.0861, 0.1902, 0.5995], ["O", "8f", 0.2165, 0.4368, 0.9017]], "relaxed_in": "r²SCAN", "starting_structure": "a calculated one from the Alexandria database"}, "values": {"band_gap_eV": 2.88, "gap_type": "direct", "valence_top_at": "zone-boundary point k = (0, 1, 0)", "conduction_bottom_at": "zone-boundary point k = (0, 1, 0)", "least_direct_gap_eV": 2.88, "band_gap_with_spin_orbit_eV": 2.32, "least_direct_gap_with_spin_orbit_eV": 2.32}, "ground_state": {"method": "r²SCAN", "program": "dft", "energy_above_hull_meV_per_atom": 101, "band_gap_eV": 1.14, "band_gap_with_spin_orbit_eV": 0.8, "magnetic_order": "none"}, "notes_on_the_results": {"notes": ["The conduction bands are as low at the zone-boundary point k = (0.5, 0.5, 0), to within 0.01 eV."]}, "run_times": {"this_property": ["HSE06 single point with band energies, 2 runs (16 atoms): 35 s (18 k-points, bands at 2 k-points) and 5.0 min (63 k-points, bands at 5 k-points) on 16 vCPUs (Intel Xeon).", "HSE06+SOC single point with band energies (16 atoms, 18 k-points, bands at 2 k-points): 5.0 min on 16 vCPUs (Intel Xeon).", "Together these used 2.8 vCPU-hours."]}}